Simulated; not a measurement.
{"formula": "CsK2LiI4", "space_group": "Cmcm", "property": "electric field gradients and quadrupole couplings", "method": {"name": "r²SCAN+rVV10", "program": "dft", "known_error": "In our tests on 74 crystals, 83 quadrupole couplings of various elements lay typically 10% from the measured ones, and within 25% four times in five, though small ones can be far off."}, "notes": ["The gradients are for atoms at rest. Vzz is the tensor's principal value of largest size. A coupling is the size of eQVzz/h, for the isotope's tabulated quadrupole moment Q (Stone, IAEA, INDC(NDS)-0833, 2021). A site's number counts its element's sites in the structure's order.", "Spin–orbit coupling is left out, which can move the gradients at and beside I. In our tests it moved some heavy elements' by next to nothing, and Bi's in Bi₂Se₃ by over half.", "The remaining notes are on the crystal's structure and ground state.", "The gap of a halide in r²SCAN+rVV10 is typically 25 to 35% too narrow, by our tests.", "With spin–orbit coupling a gap in r²SCAN+rVV10 is usually too narrow, so it needn't be nearer the real one than the gap without."], "values": {"sites": {"Cs": {"Vzz_1e21_V_per_m2": -0.99, "asymmetry": 0.33, "isotope": "133Cs", "quadrupole_coupling_size_MHz": 0.082, "highest_NQR_line_MHz": 0.017}, "K": {"Vzz_1e21_V_per_m2": 0.4, "asymmetry": 0.24, "isotope": "39K", "quadrupole_coupling_size_MHz": 0.579, "highest_NQR_line_MHz": 0.292}, "Li": {"Vzz_1e21_V_per_m2": -0.023, "asymmetry": 0.1, "isotope": "7Li", "quadrupole_coupling_size_MHz": 0.022, "highest_NQR_line_MHz": 0.011}, "I1": {"Vzz_1e21_V_per_m2": 1.33, "asymmetry": 0.57, "Vzz_axis": "at 68° to its shortest bond (to K)", "isotope": "127I", "quadrupole_coupling_size_MHz": 22.1, "highest_NQR_line_MHz": 6.28}, "I2": {"Vzz_1e21_V_per_m2": 10.6, "asymmetry": 0.48, "Vzz_axis": "along a", "isotope": "127I", "quadrupole_coupling_size_MHz": 176, "highest_NQR_line_MHz": 50.7}, "I3": {"Vzz_1e21_V_per_m2": 5.82, "asymmetry": 0.38, "Vzz_axis": "towards a neighbouring Li", "isotope": "127I", "quadrupole_coupling_size_MHz": 96.8, "highest_NQR_line_MHz": 28.3}}}, "structure": {"cell": {"a": 4.88, "b": 16.664, "c": 16.969}, "sites": [["Cs", "4c", 0, 0.1055, 0.25], ["K", "8f", 0, 0.3667, 0.0517], ["Li", "4c", 0, 0.8351, 0.25], ["I", "4a", 0, 0, 0], ["I", "4c", 0, 0.4242, 0.25], ["I", "8f", 0, 0.266, 0.6239]], "relaxed_in": "r²SCAN+rVV10", "starting_structure": "a calculated one from the Alexandria database"}, "ground_state": {"method": "r²SCAN+rVV10", "program": "dft", "energy_above_hull_meV_per_atom": 14, "magnetic_order": "none"}, "notes_on_the_results": {"notes": ["By Löwdin's projections, I1's p orbital along the axis of Vzz holds 1.91 electrons, and the two across it 1.91 each on average; I2's p orbital along the axis of Vzz holds 1.84 electrons, and the two across it 1.89 each on average; I3's p orbital along the axis of Vzz holds 1.88 electrons, and the two across it 1.88 each on average. These counts move charge from anions to cations, so they compare only between sites with like neighbours, and to about 0.03 electron. In our tests an imbalance of under 0.2 electron followed the gradient poorly."]}, "run_times": {"this_property": ["r²SCAN+rVV10 single point with electric field gradients (16 atoms, 80 k-points): 10 s on 16 vCPUs (AMD EPYC).", "r²SCAN+rVV10 single point (16 atoms, 80 k-points): 23 s on 16 vCPUs (Intel Xeon).", "Together these used 8.8 vCPU-minutes."]}}